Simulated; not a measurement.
{"formula": "BaV8O21", "space_group": "P-1", "property": "point defect", "of": {"defect": "Ni on V's site", "site": ["V", "2i", 0.4553, 0.1803, 0.0753]}, "method": {"name": "r²SCAN supercell at one k-point, searched from several starting structures in PBEsol, corrected for its size, and set against HSE06's band edges", "program": "VASP 6.6.1, with our DFT code for the band edges and the permittivity, and pydefect 0.10.1 for the correction", "known_error": "Twenty-nine levels of Ti to Cu, nearly all in tetrahedral semiconductors, were 0.2 eV from measured ones on average, but both in gaps of over 3.5 eV were 0.8 too high; formation energies were 0.5 eV off for Schottky and Frenkel pairs, nearly all in halides, and a like calculation of neutral oxygen vacancies was 0.8 eV off."}, "notes": ["But for a few atoms, the crystal's cell is nearly 2 copies of a smaller one. The smaller cell's bands and phonon branches are folded into this one's zone, so a gap may be direct, or a state or mode lie at Γ, only by that folding.", "The remaining notes are on the crystal's structure and ground state.", "The gap in r²SCAN is typically 20 to 30% too narrow, by our tests."], "caution": "Some of these results are doubtful; see the notes after them.", "values": {"host_band_gap_eV": 2.41, "stable_charges": [3, 2, 1, -1, -2], "further_charges_may_be_stable": true, "transition_levels": [{"charges": "+3/+2", "above_valence_band_eV": 0.98, "below_conduction_band_eV": 1.43}, {"charges": "+2/+1", "above_valence_band_eV": 1.15, "below_conduction_band_eV": 1.27}, {"charges": "+1/-1", "above_valence_band_eV": 1.5, "below_conduction_band_eV": 0.91}, {"charges": "-1/-2", "above_valence_band_eV": 1.72, "below_conduction_band_eV": 0.69}], "formation_energy_with_fermi_level_at_valence_band_top_eV": {"+3": -0.09, "+2": 0.89, "+1": 2.04, "0": 3.64, "-1": 5.04, "-2": 6.77}, "formation_energy_with_fermi_level_in_mid_gap_eV": 3.25, "growth_for_these_energies": {"favours_the_defect": "most", "chemical_potentials_from_elements_at_0_K_eV": {"Ni": -1.75, "V": -5.92}, "in_equilibrium_with": ["the phases into which the crystal would decompose, in its place", "O₂ gas at 1000 K and 1 bar", "solid V₂O₅ from our own calculations", "solid NiV₂O₆ from the Materials Project"]}, "unpaired_electrons": {"+3": 2, "+2": 1, "+1": null, "-1": null, "-2": 3}, "capture_of_a_carrier": {"charge_before": 2, "captures": "electron", "zero_phonon_line_eV": 1.27, "relaxation_energy_eV": 1.21, "mean_phonon_energy_meV": 53, "huang_rhys_factor": null, "classical_barrier_to_nonradiative_capture_eV": 0.0, "emission_peak_if_radiative_eV": null, "emission_width_at_300_K_eV": null}}, "structure": {"cell": {"a": 7.108, "b": 7.745, "c": 14.863, "alpha": 89.04, "beta": 89.86, "gamma": 76.87}, "sites": [["Ba", "2i", 0.2364, 0.053, 0.689], ["V", "2i", 0.0445, 0.8197, 0.9249], ["V", "2i", 0.083, 0.6637, 0.5214], ["V", "2i", 0.0712, 0.6195, 0.7293], ["V", "2i", 0.1568, 0.3772, 0.9275], ["V", "2i", 0.3426, 0.625, 0.0725], ["V", "2i", 0.4306, 0.3813, 0.269], ["V", "2i", 0.4117, 0.3397, 0.4762], ["V", "2i", 0.4553, 0.1803, 0.0753], ["O", "1a", 0, 0, 0], ["O", "1d", 0.5, 0, 0], ["O", "2i", 0.0249, 0.9098, 0.8264], ["O", "2i", 0.0319, 0.8154, 0.4455], ["O", "2i", 0.0639, 0.7698, 0.6242], ["O", "2i", 0.0959, 0.6111, 0.0335], ["O", "2i", 0.1071, 0.5716, 0.8587], ["O", "2i", 0.1423, 0.4236, 0.4667], ["O", "2i", 0.1325, 0.4251, 0.6878], ["O", "2i", 0.1727, 0.3335, 0.2611], ["O", "2i", 0.1913, 0.2344, 0.0492], ["O", "2i", 0.1931, 0.2236, 0.8555], ["O", "2i", 0.303, 0.7777, 0.1427], ["O", "2i", 0.3086, 0.765, 0.9514], ["O", "2i", 0.321, 0.6861, 0.7428], ["O", "2i", 0.3526, 0.5862, 0.523], ["O", "2i", 0.3907, 0.5706, 0.3123], ["O", "2i", 0.3927, 0.4274, 0.1408], ["O", "2i", 0.4026, 0.3872, 0.9652], ["O", "2i", 0.4324, 0.191, 0.5536], ["O", "2i", 0.4489, 0.2289, 0.3752], ["O", "2i", 0.4837, 0.0892, 0.1734]], "relaxed_in": "r²SCAN", "starting_structure": "a calculated one from the Materials Project"}, "ground_state": {"method": "r²SCAN", "program": "our DFT code", "energy_above_hull_meV_per_atom": 9, "magnetic_order": "none"}, "notes_on_the_results": {"notes": ["Charges from +3 to −3 were calculated, in a supercell of 120 atoms whose images lie 9.2 Å apart. There, at one mean-value k-point, away from Γ, VASP relaxed 35 defect structures with PBEsol, and then, with r²SCAN, the best at each charge that the defect held. A relaxation stops, often at its first step in the second functional, once it is predicted to gain under 4 meV more in the first or 8 meV in the second, and that gain is counted. One that runs out of steps may have up to 50 meV left. The size correction (after Kumagai and Oba) uses a static permittivity of 13 to 31 by axis. Of three sites it is on the one that is lowest at a charge of −3, by 0.36 and 0.45 eV in PBEsol. Its other charges were started only there, and on another site its levels may differ. Of the eight sites that V has, only three were calculated.", "Aligned by the mean electrostatic potential, HSE06's valence-band top lies 0.59 eV below r²SCAN's, and its conduction-band bottom 0.46 eV above r²SCAN's, whose gap is 1.37 eV with the supercell's settings. Unless it is said below, a deep level stays put while those edges move, so its depth changes by that edge's shift.", "The level (+1/−1) takes more than one electron at once, but there the charge 0 lies 0.10 eV higher, so near that a negative U isn't shown.", "At a charge of −2, with three unpaired electrons and 60% of the atoms' spin on one Ni, it has 5 O at 1.80 to 2.07 Å, where V had 5 O at 1.60 to 2.12 Å. At a charge of −1, with two unpaired electrons and 77% of the atoms' spin on one Ni and one O, it has 6 O at 1.75 to 1.94 Å, where V had 4 O at 1.60 to 1.87 Å, and lies 0.3 Å off the site. At a charge of +1, it has 6 O at 1.82 to 1.90 Å, where V had 4 O at 1.60 to 1.87 Å, and lies 0.4 Å off the site, and one O atom has moved 1.1 Å towards the defect's site, and two O have formed a bond of 1.45 Å. At a charge of +2, with one unpaired electron and 82% of the atoms' spin on two O, it has 6 O at 1.82 to 1.88 Å, where V had 4 O at 1.60 to 1.87 Å, and lies 0.4 Å off the site, and one O atom has moved 2.3 Å off its site, and two O have formed a bond of 1.28 Å. At a charge of +3, with two unpaired electrons and 74% of the atoms' spin on three O, it has 6 O at 1.83 to 1.88 Å, where V had 4 O at 1.60 to 1.87 Å, and lies 0.4 Å off the site, and one O atom has moved 2.3 Å off its site, and two O have formed a bond of 1.28 Å.", "These energies put the crystal 9 meV per atom above its competing phases of other formulas, which is within the functional's error, so it is taken as level with them, which narrows the chemical potentials' range or fixes them.", "At a charge of +2 the defect can capture an electron from the conduction-band bottom, which frees 1.27 eV. The atoms then move, by 7.7 amu^½ Å in mass-weighted distance, and give 1.21 eV to phonons, so the emission peaks at 0.06 eV. Of that relaxation, 0.22 eV is the correction for the cell's size, mostly for the ions' polarisation beyond it. The motion and its forces are only those within the cell. By the forces that set off that motion, the phonons' mean energy is 53 meV, and so the Huang–Rhys factor is 23. That makes the band 0.60 eV wide at half its height in the cold, and 0.68 eV at 300 K. The two states' parabolas cross 0.00 eV up, which is the classical barrier to capture without light. Any error in HSE06's gap passes into these energies. Stiff modes rule the phonons' mean energy, and far softer ones the atoms' motion, so that Huang–Rhys factor can't be trusted. This isn't the light of a transition within Ni's own d or f shells, which wasn't calculated. By these energies so much of what the capture frees goes to phonons that it would hardly give light, so its peak and width are only for information. The electron is taken from its band's edge, though by this method it first traps itself in this crystal, by perhaps 0.18 eV, which would lower the zero-phonon line by as much. In our tests in GaN, this method's emission peaks were 0.15 to 0.9 eV too low.", "Where Ni has a partly filled d or f shell, its levels are less sure, since r²SCAN misplaces such a shell. The spin isn't settled, since with two unpaired electrons the charge of +1 lies only about 0.06 eV higher than with none; and with four unpaired electrons the charge of −1 lies only about 0.03 eV higher than with two.", "With the Fermi level at the valence-band top, the formation energy is 11.18 eV at a charge of −3. By these runs that charge is never stable, and in a larger cell the defect may not keep it.", "O₂ is taken as no richer than at 1000 K and 1 bar, and all else is at 0 K. With the Fermi level less than 0.03 eV above the valence-band top its energy is below zero, so it would form until it had pushed the Fermi level back.", "The charge +2 is stable by only 0.09 eV, which is within this method's error, so it may not be stable at all. No charge more positive than +3 was calculated, though it may reach one, so a level may be missing, and the formation energy too high. Only the nearest neighbours are listed, so longer bonds may be left out. In such a compound of V, HSE06's gap may be too wide as well as too narrow, and the levels' depths err with it. The edges' error also passes into the formation energies of charged states, and of those with a shallow or localised carrier."]}, "run_times": {"this_property": ["Our DFT code, r²SCAN single point (60 atoms, 18 k-points): 47 s on 4 vCPUs (Intel Xeon 6975P-C).", "Our DFT code, HSE06 single point (60 atoms, 12 k-points): 5.7 min on 32 vCPUs (Intel Xeon).", "Our DFT code, r²SCAN single point with band energies (60 atoms, 24 k-points, bands at 4 k-points): 18 s on 16 vCPUs (AMD EPYC).", "Our DFT code, r²SCAN DFPT Γ-point phonons, permittivity and Born charges with their ground state (60 atoms, 32 k-points, further k-points of its own for the field's response): 32 min on 16 vCPUs (AMD EPYC).", "pydefect, finite-size charge corrections, 43 runs: 2 to 5 s each on 4 vCPUs, summing to 1.9 min.", "Its runs, timed or not, include those on the perfect crystal, and any on an element, but not those behind its hull of competing phases."]}}